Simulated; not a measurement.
{"subject": "A step of wet etching: the Ga–O bond of Ga(OH)₂(H₂O)–OIn(OH)₂(H₂O), attacked in water by H₃PO₄, with 3 further water molecules", "context": "The cluster is a free molecule that stands for one site of an oxide of In, Ga, Zn or Sn, such as IGZO or ITO, with no lattice to hold it. A metal starts with at most four neighbours here, fewer than it has in many solids, and so may react far more easily than its film. Its levels include its uptake of water, which is taken to be fast, so they aren't like for like with a nonmetal's. It can take up only the case's own few waters, which it shares with any second metal, so it may still have too few. The etchant is met in hot phosphoric acid. Clusters and etchants are crossed systematically, so this needn't be a workable etch, and one step's rate isn't a film's etch rate.", "cluster_smiles": "[OH][In]([OH])(<-[OH2])[O:2][Ga:1]([OH])([OH])<-[OH2]", "etchant_smiles": "[OH:3]P(O)(O)=O", "numbered_atoms": "1 is the centre, 2 leaves it, and 3 or an atom like it attacks. Protons on N, O, S and halogens are free to move, so the names are of the starting forms.", "total_charge": 0, "method": {"search": "A learned potential (OrbMol-v2), with a correction for the solvent that we fitted to DFT, searched at random for the complexes, intermediates and saddles, with protons passing directly or by way of the other molecules. It kept only paths on which the named etchant breaks the named bond, though a water may bind the centre too, and which leave the cluster's other bonds whole. So an attack by another of the molecules, on another bond or on a capping group may be faster. It also left out structures with a further bridge to a metal, which can be much lower. Most of that search ran on a quicker network that we taught to copy the potential, which then refined the lowest. A second search tried more of the waters on each metal, and other ways of sharing them and their protons, at the minima and saddles of the likelier paths, and a third did so again at those that then seemed to decide the barrier. DFT converged those that seemed clearly lower, and ωB97M-V chose among them. B3LYP-D4 binds each of a metal's ligands about 10 kJ/mol more weakly than ωB97M-V. That, and its liking for H₃O⁺, were then allowed for in choosing those forms, the paths and the side wells. All structures are closed shells, so no path by way of radicals, or of the solid's own electrons and holes, was searched.", "structures_and_vibrations": "B3LYP-D4 in PySCF, in a C-PCM continuum of water with SMD's radii (but at least 2 Å for metals), then converged the lowest candidates, followed each saddle downhill to both its ends by relaxations in short steps, and gave the vibrations, by differences of its forces. Its basis is def2-SVP on H to F, and def2-TZVP on heavier atoms without the main groups' f functions, with diffuse functions on N, chalcogens and halogens. Every structure, vibration and energy here is from DFT or beyond. ", "energies": "Final energies are single points by PySCF, in the def2-TZVPD basis with density fitting, in SMD's continuum of water at 25 °C, with SMD18's radii for Br and I and at least 2 Å for each metal. Elements past Kr have def2's scalar-relativistic core potentials, and there is no other relativity, no spin–orbit coupling and no counterpoise correction. The second continuum is C-PCM, with 1.2 times the van der Waals radii (1.32 Å for H, and at least 2.4 Å for metals) and no surface tensions. The values in a vacuum are on the same structures. There most ions with two or more negative charges don't bind their last electrons, which only the basis holds in. CCSD(T) is a composite estimate of its basis limit in a vacuum, with ωB97M-V's solvation energy added: Hartree–Fock in quadruple zeta, MP2's correlation extrapolated from triple and quadruple zeta (both by PySCF), and Psi4's DLPNO-CCSD(T) less its local MP2 in triple zeta, with its normal cut-offs, but for a tight one on pairs and looser ones on triples. The bases are jun-cc-pV(n+d)Z for H, B to F and Al to Cl, cc-pwCVnZ for the d block, and aug-cc-pwCVnZ less its highest diffuse shell for the heavier p block, with core potentials from Cu on. The d block's outer cores and the heavier p block's d shells are correlated, and other cores are frozen. On 14 small reactions of ours, the local approximation was 0.014 eV (0.6% of their mean size) from canonical CCSD(T) on average, and at most 0.04 eV (3%), and bound every complex a little too weakly.", "charges_and_bond_orders": "Charges, Wiberg's bond orders (both in intrinsic atomic orbitals) and frontier levels are ωB97M-V's in SMD. Atoms are numbered by their lines in that point's own structure, and angles are in degrees.", "free_energies": "A free energy adds to each method's energy the zero-point and thermal terms of a rigid rotor and harmonic oscillator, with Grimme's free-rotor entropy for soft modes, at 1 mol/L. Each state is the lowest arrangement that was found for it, with no symmetry number or entropy of conformers, so values are for one bond. Changes of conformer and of hydrogen bonds, the moves of protons away from an intermediate's centre or within the reactants' and products' complexes, and a metal's uptake of water are all taken to be fast.", "barriers_and_rates": "The barrier is the largest rise in free energy along the path, from the separate reactants, their complex, or any intermediate that is reached before that rise's top. B3LYP-D4, with estimated thermal terms, judges which minima off the path are so reached. But where such a minimum seemed deep enough to raise the barrier, and its way in lay within about 30 kJ/mol of that top, ωB97M-V at 25 °C settles it for all methods. Every method's barrier is along the path that is lowest by ωB97M-V, which needn't be its own lowest. Rates are Eyring's, with no tunnelling or recrossing. The continuum is that of pure water at 25 °C at every temperature, which is a rough stand-in for a hot or concentrated bath, and its own entropy is counted in the energy. Bringing molecules together costs a gas's entropy here, so a barrier from the separate reactants probably grows too fast with temperature, by roughly 15 kJ/mol in 100 K, and these rates give no reliable activation energy."}, "known_errors": "These calculations missed their check against measurements, in every method. On 31 measured rates of molecules in water, ωB97M-V's barriers are 13 kJ/mol (17%) off on average, which is over a hundredfold in rate. It orders 49 of 53 clearly different pairs of molecules' rates rightly, but its differences are about as far off as the measured ones are large. Against 19 etch rates of Si, Ge and their compounds, each taken as one site's barrier, it's 27 kJ/mol (30%) off, and orders only 16 of 21 clear pairs rightly, so it doesn't predict selectivities. Its 22 activation energies are 30 kJ/mol (51%) too low on average. No molecule tested an oxidation, fluoride's attack on Si, or any bond of Si or Ge but Si–O, and nothing tested HfO₂, ZrO₂, a low-k film or any III–V compound but AlN. For metals, ωB97M-V's barriers are 15 kJ/mol (29%) too low on average for eight exchanges on dissolved Al and Ga. Against nine etch rates of metals' oxides they are 44 (54%) too low, and order only 8 of 14 clear pairs rightly. In our own tests, three new searches in place of the one, with an earlier and less thorough way of following them up, moved 102 barriers by 4 kJ/mol (6%) on average, 13 of them by over 10, and by at most 26. Converging and vibrating the structures again in a triple-zeta basis on every atom moved 21 smaller cases' barriers by 1.2 kJ/mol (1.4%) on average, and by at most 4. The forces leave out the grid's response. Adding it, on a finer grid, moved 34 structures' free energies by 0.3 kJ/mol on average (0.4% of a typical barrier), and by at most 3.", "separate_reactants": {"about": "The zero of every level is the cluster alone at 1 mol/L, and the etchant together with its waters at 1 mol/L, each in the continuum. The cluster's form has OH(Ga) and OH(Ga)(In) in place of the named form's O(Ga)(In) and OH₂(Ga), since none was found that is clearly lower by ωB97M-V. Its metal has taken up no more water there, so the other levels include any that it then binds.", "cluster": {"centre": "Ga2", "centre's_charge": 1.39, "centre's_neighbours": [{"atoms": "Ga2–O5", "group": "OH(In), which leaves", "length_ang": 1.93, "bond_order": 0.48, "charge": -0.87, "hydrogen_bonds_accepted": 0}, {"atoms": "Ga2–O1", "group": "OH", "length_ang": 1.85, "bond_order": 0.65, "charge": -0.91, "hydrogen_bonds_accepted": 1, "angle_from_the_leaving_atom": 103}, {"atoms": "Ga2–O3", "group": "OH", "length_ang": 1.869, "bond_order": 0.61, "charge": -0.88, "hydrogen_bonds_accepted": 1, "angle_from_the_leaving_atom": 99}, {"atoms": "Ga2–O4", "group": "OH", "length_ang": 1.834, "bond_order": 0.71, "charge": -0.93, "hydrogen_bonds_accepted": 0, "angle_from_the_leaving_atom": 111}], "highest_filled_eV": -10.788, "lowest_empty_eV": -0.016}, "etchant_with_its_waters": {"molecules": "H₃PO₄ + 3 H₂O", "highest_filled_eV": -11.023, "imaginary_modes_counted_as_real_per_cm": ["14i"]}}, "mechanism": "binding first: the metal takes a new group, beside its waters or in place of one, and the bond breaks afterwards", "lowest_path_found": [{"point": "the reactants' complex", "molecules": "GaInH₁₃O₉⁺ + H₂PO₄⁻ + H₂O", "free_energy_at_25_C_kJ_per_mol": {"ωB97M-V": -81.6, "PBE0-D3(BJ)": -77.6, "r²SCAN-D4": -92.6, "LC-ωPBE-D3(BJ)": -76.6, "ωB97M-V in C-PCM": -94.0}, "energy_without_thermal_terms_by_ωB97M-V_kJ_per_mol": -172.1, "centre": "Ga6", "centre's_charge": 1.38, "centre's_neighbours": [{"atoms": "Ga6–O5", "group": "OH(In), which leaves", "length_ang": 1.892, "bond_order": 0.54, "charge": -0.86, "hydrogen_bonds_accepted": 0}, {"atoms": "Ga6–O7", "group": "OH", "length_ang": 1.855, "bond_order": 0.64, "charge": -0.86, "hydrogen_bonds_accepted": 1, "angle_from_the_leaving_atom": 109}, {"atoms": "Ga6–O8", "group": "OH", "length_ang": 1.854, "bond_order": 0.65, "charge": -0.89, "hydrogen_bonds_accepted": 1, "angle_from_the_leaving_atom": 107}, {"atoms": "Ga6–O9", "group": "OH", "length_ang": 1.868, "bond_order": 0.61, "charge": -0.87, "hydrogen_bonds_accepted": 2, "angle_from_the_leaving_atom": 102}]}, {"point": "saddle 1", "what": "Between the two ends of its descents, Ga6–O14 forms and H22 moves from O13 to O7.", "unstable_mode_per_cm": "772i", "that_mode_mostly_changes": ["O13–H22", "O7–H22"], "free_energy_at_25_C_kJ_per_mol": {"ωB97M-V": -70.0, "PBE0-D3(BJ)": -60.7, "r²SCAN-D4": -86.2, "LC-ωPBE-D3(BJ)": -63.7, "ωB97M-V in C-PCM": -83.3}, "energy_without_thermal_terms_by_ωB97M-V_kJ_per_mol": -149.2, "centre": "Ga6", "centre's_charge": 1.32, "centre's_neighbours": [{"atoms": "Ga6–O5", "group": "OH(In), which leaves", "length_ang": 1.923, "bond_order": 0.48, "charge": -0.85, "hydrogen_bonds_accepted": 0}, {"atoms": "Ga6–O7", "group": "OH", "length_ang": 1.924, "bond_order": 0.52, "charge": -0.78, "hydrogen_bonds_accepted": 1, "angle_from_the_leaving_atom": 118}, {"atoms": "Ga6–O8", "group": "OH", "length_ang": 1.917, "bond_order": 0.56, "charge": -0.9, "hydrogen_bonds_accepted": 1, "angle_from_the_leaving_atom": 91}, {"atoms": "Ga6–O9", "group": "OH", "length_ang": 1.873, "bond_order": 0.61, "charge": -0.89, "hydrogen_bonds_accepted": 1, "angle_from_the_leaving_atom": 113}, {"atoms": "Ga6–O14", "group": "O(P)", "length_ang": 2.164, "bond_order": 0.33, "charge": -0.97, "hydrogen_bonds_accepted": 1, "angle_from_the_leaving_atom": 86}], "other_changing_bonds": [{"atoms": "O7–H22", "length_ang": 1.214, "bond_order": 0.41}, {"atoms": "O13–H22", "length_ang": 1.203, "bond_order": 0.42}]}, {"point": "intermediate 1", "what": "an intermediate with the bond whole, and a new group other than water on the metal", "molecules": "GaInH₁₃PO₁₂ + 2 H₂O", "free_energy_at_25_C_kJ_per_mol": {"ωB97M-V": -96.3, "PBE0-D3(BJ)": -88.8, "r²SCAN-D4": -103.3, "LC-ωPBE-D3(BJ)": -90.6, "ωB97M-V in C-PCM": -107.8}, "energy_without_thermal_terms_by_ωB97M-V_kJ_per_mol": -185.8, "centre": "Ga6", "centre's_charge": 1.36, "centre's_neighbours": [{"atoms": "Ga6–O5", "group": "OH(In), which leaves", "length_ang": 1.887, "bond_order": 0.54, "charge": -0.86, "hydrogen_bonds_accepted": 0}, {"atoms": "Ga6–O7", "group": "OH", "length_ang": 1.865, "bond_order": 0.6, "charge": -0.87, "hydrogen_bonds_accepted": 2, "angle_from_the_leaving_atom": 99}, {"atoms": "Ga6–O8", "group": "OH", "length_ang": 1.83, "bond_order": 0.73, "charge": -0.92, "hydrogen_bonds_accepted": 0, "angle_from_the_leaving_atom": 115}, {"atoms": "Ga6–O10", "group": "O(P)", "length_ang": 1.869, "bond_order": 0.57, "charge": -0.98, "hydrogen_bonds_accepted": 0, "angle_from_the_leaving_atom": 108}]}, {"point": "saddle 2", "what": "Between the two ends of its descents, Ga6–O5 breaks.", "unstable_mode_per_cm": "44i", "that_mode_mostly_changes": ["O5–Ga6"], "free_energy_at_25_C_kJ_per_mol": {"ωB97M-V": -50.0, "PBE0-D3(BJ)": -40.8, "r²SCAN-D4": -59.8, "LC-ωPBE-D3(BJ)": -44.5, "ωB97M-V in C-PCM": -69.3}, "energy_without_thermal_terms_by_ωB97M-V_kJ_per_mol": -122.9, "centre": "Ga6", "centre's_charge": 1.35, "centre's_neighbours": [{"atoms": "Ga6–O5", "group": "OH(In), which leaves", "length_ang": 2.986, "bond_order": 0.09, "charge": -0.95, "hydrogen_bonds_accepted": 0}, {"atoms": "Ga6–O7", "group": "OH", "length_ang": 1.842, "bond_order": 0.67, "charge": -0.86, "hydrogen_bonds_accepted": 1, "angle_from_the_leaving_atom": 73}, {"atoms": "Ga6–O8", "group": "OH", "length_ang": 1.864, "bond_order": 0.63, "charge": -0.89, "hydrogen_bonds_accepted": 1, "angle_from_the_leaving_atom": 176}, {"atoms": "Ga6–O9", "group": "OH", "length_ang": 1.866, "bond_order": 0.61, "charge": -0.87, "hydrogen_bonds_accepted": 1, "angle_from_the_leaving_atom": 72}, {"atoms": "Ga6–O14", "group": "O(P)", "length_ang": 1.915, "bond_order": 0.48, "charge": -0.96, "hydrogen_bonds_accepted": 1, "angle_from_the_leaving_atom": 74}]}, {"point": "the products' complex", "molecules": "GaH₄PO₇²⁻ + InH₁₁O₆²⁺ + H₂O", "free_energy_at_25_C_kJ_per_mol": {"ωB97M-V": -80.0, "PBE0-D3(BJ)": -76.0, "r²SCAN-D4": -91.7, "LC-ωPBE-D3(BJ)": -77.8, "ωB97M-V in C-PCM": -87.6}, "energy_without_thermal_terms_by_ωB97M-V_kJ_per_mol": -167.4, "centre": "Ga6", "centre's_charge": 1.37, "centre's_neighbours": [{"atoms": "Ga6–O5", "group": "OH₂(In), which leaves", "length_ang": 3.519, "bond_order": 0, "charge": -0.76, "hydrogen_bonds_accepted": 0}, {"atoms": "Ga6–O7", "group": "OH", "length_ang": 1.877, "bond_order": 0.57, "charge": -0.85, "hydrogen_bonds_accepted": 2}, {"atoms": "Ga6–O8", "group": "OH", "length_ang": 1.839, "bond_order": 0.71, "charge": -0.93, "hydrogen_bonds_accepted": 0}, {"atoms": "Ga6–O9", "group": "OH", "length_ang": 1.858, "bond_order": 0.62, "charge": -0.88, "hydrogen_bonds_accepted": 1}, {"atoms": "Ga6–O14", "group": "O(P)", "length_ang": 1.879, "bond_order": 0.56, "charge": -0.98, "hydrogen_bonds_accepted": 0}]}], "barrier": {"at_25_C_kJ_per_mol": {"ωB97M-V": 46.4, "PBE0-D3(BJ)": 48.1, "r²SCAN-D4": 43.6, "LC-ωPBE-D3(BJ)": 46.1, "ωB97M-V in C-PCM": 38.5}, "range_over_the_methods_kJ_per_mol": 9.6, "that_range_as_percent_of_ωB97M-V's_barrier": 21, "by_ωB97M-V_it_runs": "from intermediate 1 to saddle 2", "its_parts_by_ωB97M-V_kJ_per_mol": {"energy_in_a_vacuum": 52.4, "the_continuum": 10.5, "zero_point_energy": -14.2, "thermal_enthalpy": 1.9, "minus_T_times_entropy": -4.3}, "the_same_rise_by_the_structures'_B3LYP-D4_kJ_per_mol": 55.5}, "rates": [{"celsius": 25, "barrier_by_ωB97M-V_kJ_per_mol": 46.4, "log10_of_the_rate_per_second_with_1_mol_per_L_of_etchant": {"ωB97M-V": 4.7, "PBE0-D3(BJ)": 4.4, "r²SCAN-D4": 5.2, "LC-ωPBE-D3(BJ)": 4.7, "ωB97M-V in C-PCM": 6.0}}, {"celsius": 80, "barrier_by_ωB97M-V_kJ_per_mol": 46.0, "log10_of_the_rate_per_second_with_1_mol_per_L_of_etchant": {"ωB97M-V": 6.1, "PBE0-D3(BJ)": 5.8, "r²SCAN-D4": 6.5, "LC-ωPBE-D3(BJ)": 6.1, "ωB97M-V in C-PCM": 7.2}}, {"celsius": 160, "barrier_by_ωB97M-V_kJ_per_mol": 45.5, "log10_of_the_rate_per_second_with_1_mol_per_L_of_etchant": {"ωB97M-V": 7.5, "PBE0-D3(BJ)": 7.3, "r²SCAN-D4": 7.8, "LC-ωPBE-D3(BJ)": 7.5, "ωB97M-V in C-PCM": 8.4}}], "net_reaction": {"about": "That bond's reaction with the neutral reagent, between separate molecules in the continuum with no explicit water, each at 1 mol/L but for water, which is pure. The form of [OH][Ga]([OH])(<-[OH2])[O][In]([OH])([OH])<-[OH2] that is used has OH(Ga) and OH(Ga)(In) in place of the named form's O(Ga)(In) and OH₂(Ga), since none was found that is clearly lower by ωB97M-V. Against eight measured equilibria, ωB97M-V's net reactions are 28 kJ/mol (109%) too favourable for the four in which HF replaces a borate's OH, and 6 (47%) off on average for the rest.", "smiles": "O=P(O)(O)O + [OH][Ga]([OH])(<-[OH2])[O][In]([OH])([OH])<-[OH2] >> O=P(O)(O)[O][Ga]([OH])([OH])<-[OH2] + [OH][In]([OH])([OH])<-[OH2]", "free_energy_at_25_C_kJ_per_mol": {"ωB97M-V": -2.7, "PBE0-D3(BJ)": -1.9, "r²SCAN-D4": 1.8, "LC-ωPBE-D3(BJ)": -4.2, "CCSD(T)": -4.3, "ωB97M-V in C-PCM": 1.2}, "energy_without_thermal_terms_by_ωB97M-V_kJ_per_mol": 11.9}, "other_saddles_or_held_points": {"about": "These are the structures' own B3LYP-D4 energies, with no thermal terms, above the reactants' complex. None is on the paths above.", "list": [{"between": ["the reactants' complex", "the products' complex"], "is_a_saddle": true, "energy_kJ_per_mol": 103.1, "changing_bonds_ang": ["O–Ga 2.71", "Ga–O 1.93"]}]}, "starts_in_the_search": 10894, "series": ["Ga(OH)₂(H₂O) bound to a metal through O, in which what changes is the group that leaves", "Ga(OH)₂(H₂O)–OIn(OH)₂(H₂O) with each etchant"], "structures_ang": {"the separate cluster": ["O -1.987 -0.583 0.917", "Ga -0.627 -1.515 0.079", "O 0.881 -1.516 1.182", "O -0.945 -3.170 -0.645", "O -0.030 -0.272 -1.271", "In 0.489 1.699 -0.593", "O 1.682 2.751 -1.837", "O -1.184 2.180 0.454", "O 1.909 0.827 0.859", "H -1.589 1.315 0.685", "H 0.701 -1.820 2.084", "H -1.794 -3.199 -1.111", "H 0.607 -0.650 -1.900", "H 1.179 3.491 -2.214", "H -2.852 -0.763 0.518", "H 1.988 1.332 1.686", "H 1.570 -0.108 1.108"], "the reactants' complex": ["O -2.235 0.713 -3.005", "In -1.240 0.343 -1.239", "O -0.813 2.542 -1.086", "O 0.780 -0.206 -2.076", "O -0.265 0.196 0.704", "Ga 0.679 -1.335 1.293", "O 2.307 -0.813 2.012", "O -0.462 -2.293 2.397", "O 0.920 -2.265 -0.308", "O 3.390 3.559 -0.004", "P 2.582 2.172 0.032", "O 1.209 2.510 0.572", "O 3.400 1.335 1.101", "O 2.620 1.516 -1.322", "O -3.090 0.509 0.080", "O -2.858 -1.929 1.231", "O -1.597 -1.909 -1.191", "H -2.527 -0.127 -3.391", "H -0.616 2.952 -1.944", "H 1.034 -1.027 -1.580", "H 1.471 0.474 -1.805", "H 2.949 0.482 1.442", "H -0.416 -1.996 3.318", "H 1.472 -3.058 -0.240", "H -2.160 -2.097 -0.399", "H 4.251 3.508 -0.453", "H 0.000 2.673 -0.506", "H -2.031 -2.089 1.770", "H 0.279 1.012 0.827", "H -3.911 0.559 -0.437", "H -3.150 -0.329 0.611", "H -3.545 -2.510 1.588", "H -0.717 -2.312 -0.970", "H 2.290 -0.763 2.980"], "saddle 1": ["O -2.671 0.782 -2.802", "In -1.461 0.459 -1.169", "O -1.032 2.637 -0.764", "O 0.532 0.500 -2.242", "O -0.552 0.242 0.779", "Ga 0.953 -0.915 1.082", "O 2.226 -0.422 2.438", "O -0.110 -2.067 2.185", "O 1.225 -2.130 -0.317", "O 3.787 2.354 -0.445", "P 2.453 1.919 0.348", "O 1.444 2.981 0.012", "O 2.813 1.836 1.854", "O 2.076 0.497 -0.113", "O -3.325 0.066 0.073", "O -2.473 -2.297 1.034", "O -1.215 -1.786 -1.347", "H -2.149 1.186 -3.512", "H -1.172 3.195 -1.546", "H 0.682 -0.291 -2.783", "H 1.228 0.482 -1.517", "H 2.561 0.731 2.256", "H 0.324 -2.916 2.349", "H 1.880 -1.787 -0.942", "H -1.763 -2.185 -0.628", "H 4.545 1.765 -0.290", "H -0.069 2.773 -0.482", "H -2.984 -3.030 1.406", "H -0.471 1.099 1.225", "H -4.123 -0.053 -0.467", "H -3.167 -0.804 0.535", "H -1.596 -2.258 1.536", "H -0.271 -2.008 -1.077", "H 1.877 -0.555 3.334"], "intermediate 1": ["O -3.604 0.966 1.050", "In -1.699 0.248 0.730", "O -2.285 -1.890 1.282", "O -0.839 2.089 -0.216", "O 0.255 -0.683 0.744", "Ga 0.807 -2.052 -0.432", "O -0.844 -2.869 -0.724", "O 2.198 -3.083 0.161", "O -1.969 -0.435 -1.429", "O 1.407 -1.242 -2.006", "P 1.476 0.262 -2.426", "O 0.103 0.908 -2.404", "O 2.555 0.996 -1.671", "O 1.863 0.206 -3.995", "O 2.463 0.900 0.963", "O -1.087 1.062 2.746", "O 0.789 2.758 1.872", "H -4.209 0.567 0.406", "H -3.243 -2.038 1.215", "H -0.353 1.791 -1.036", "H -0.185 2.500 0.399", "H -0.800 -3.762 -1.095", "H 1.951 -3.604 0.939", "H -1.767 -1.399 -1.450", "H -1.226 0.000 -1.943", "H -1.825 1.505 3.199", "H 2.758 -0.134 -4.162", "H 1.009 -0.071 0.935", "H 3.265 0.502 1.329", "H 1.560 2.181 1.634", "H 2.582 0.943 -0.032", "H -0.392 1.762 2.598", "H -1.858 -2.468 0.586", "H 1.145 3.584 2.232"], "saddle 2": ["O 0.789 1.545 1.429", "In -0.172 2.467 -0.442", "O 0.250 4.389 0.173", "O 1.888 2.105 -1.376", "O -0.947 0.739 -1.258", "Ga -1.148 -1.539 0.663", "O -2.237 -0.198 1.302", "O -1.199 -3.035 1.773", "O -1.386 -2.217 -1.059", "O 1.060 -1.859 -1.713", "P 1.794 -1.397 -0.394", "O 2.577 -2.636 0.181", "O 2.763 -0.300 -0.680", "O 0.694 -1.017 0.636", "O 1.041 -4.404 1.278", "O -0.920 3.568 -2.359", "O -2.119 2.351 0.753", "H 1.703 1.840 1.566", "H 0.694 4.359 1.033", "H 1.875 2.155 -2.345", "H 2.227 1.188 -1.149", "H -2.647 -0.443 2.145", "H -1.299 -2.806 2.709", "H -1.666 -3.145 -1.026", "H 0.066 -2.086 -1.577", "H -1.681 3.132 -2.777", "H 1.981 -3.361 0.590", "H 0.839 0.570 1.261", "H 0.797 -5.118 0.670", "H 0.184 -3.933 1.495", "H -0.314 0.359 -1.883", "H -1.191 4.491 -2.216", "H -2.209 1.380 1.019", "H -2.088 2.858 1.579"], "the products' complex": ["O 0.707 0.709 1.356", "In -0.851 1.201 -0.149", "O -2.352 2.100 -1.272", "O 0.964 1.959 -1.267", "O -0.744 -0.579 -1.442", "Ga 0.380 -2.854 0.996", "O -0.280 -1.575 2.201", "O 0.712 -4.489 1.769", "O -0.980 -2.910 -0.268", "O 1.682 -1.376 -2.085", "P 2.511 -1.262 -0.828", "O 4.019 -1.760 -1.117", "O 2.680 0.158 -0.308", "O 2.000 -2.207 0.300", "O -2.081 4.652 -0.642", "O -1.012 3.023 1.170", "O -2.164 0.007 1.235", "H 0.449 -0.137 1.825", "H -2.365 1.736 -2.170", "H 0.842 1.951 -2.230", "H 1.718 1.328 -1.069", "H -0.244 -1.855 3.128", "H 1.646 -4.588 2.003", "H -0.977 -1.447 -0.984", "H -0.822 -3.580 -0.949", "H -0.166 3.303 1.558", "H 4.068 -2.663 -1.473", "H 1.553 0.493 0.866", "H -2.935 5.046 -0.411", "H -2.293 3.756 -1.037", "H 0.181 -0.775 -1.783", "H -1.361 3.791 0.633", "H -2.884 -0.452 0.773", "H -1.601 -0.703 1.668"]}, "run_times": ["search by a learned potential (OrbMol-v2) plus a model of solvation (34 atoms): 711 s on 32 vCPUs (Intel Xeon).", "convergence of saddles, with the descents to their ends, by B3LYP-D4 in C-PCM water, in PySCF, 6 runs (34 atoms): 685 to 1,980 s each on 16 vCPUs (AMD EPYC, Intel Xeon).", "relaxation of the lowest candidates by B3LYP-D4 in C-PCM water, in PySCF, 6 runs (34 atoms): 600 to 1,047 s each on 16 vCPUs (AMD EPYC).", "search by a learned potential (OrbMol-v2) plus a model of solvation, 8 runs (15 to 34 atoms): 79 to 1,207 s each on 16 vCPUs (AMD EPYC, Intel Xeon).", "vibrations by B3LYP-D4 in C-PCM water, in PySCF, 10 runs (34 atoms): 1,016 to 2,117 s each on 32 vCPUs (AMD EPYC, Intel Xeon).", "def2-TZVPD single points in PySCF, in four functionals in SMD water, and in ωB97M-V also in C-PCM and a vacuum, 11 runs (34 atoms): 760 to 1,334 s each on 16 vCPUs (AMD EPYC, Intel Xeon).", "relaxation of the lowest candidates by B3LYP-D4 in C-PCM water, in PySCF, 7 runs (15 to 17 atoms): 57 to 332 s each on 8 vCPUs (AMD EPYC, Intel Xeon).", "vibrations by B3LYP-D4 in C-PCM water, in PySCF, 6 runs (15 to 17 atoms): 212 to 349 s each on 16 vCPUs (AMD EPYC, Intel Xeon).", "def2-TZVPD single points in PySCF, in four functionals in SMD water, and in ωB97M-V also in C-PCM and a vacuum, 8 runs (8 to 17 atoms): 117 to 508 s each on 4 vCPUs (AMD EPYC, Intel Xeon).", "relaxation of the lowest candidates by B3LYP-D4 in C-PCM water, in PySCF, 4 runs (8 to 17 atoms): 66 to 276 s each on 4 vCPUs (AMD EPYC, Intel Xeon).", "search by a learned potential (OrbMol-v2) plus a model of solvation, 2 runs (8 to 10 atoms): 161 to 211 s each on 4 vCPUs (AMD EPYC).", "vibrations by B3LYP-D4 in C-PCM water, in PySCF, 2 runs (8 to 10 atoms): 79 to 196 s each on 4 vCPUs (AMD EPYC)."]}